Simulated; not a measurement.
{"formula": "Al2SiO4F2", "space_group": "Pnma", "property": "Seebeck coefficient against doping and temperature", "of": {"carriers": "holes"}, "method": {"name": "Boltzmann equation at a constant relaxation time, on HSE06's bands with spin–orbit coupling, as our own script fitted them to its levels and r²SCAN's", "program": "The DFT code and BoltzTraP2 26.3.1", "known_error": "In our only tests with gaps over 1 eV in r²SCAN, on three oxides and TiCoSb, whose gaps reach 2.2 eV, it fell short of all 14 measured coefficients, typically by a third. Our checks add no k-points between the lines that a note describes, so a value can occasionally be off by several times what they show, above all where many bands cross near an edge, as in a supercell."}, "notes": ["Each mass is that of one parabolic band with as many holes and the same conductivity or Seebeck coefficient.", "The values without an axis are for grains of all orientations side by side.", "While one sign of carrier conducts, the coefficient depends on how the relaxation time changes with energy, and not on its length. The second set of values has scattering in proportion to the density of states, which in doped crystals missed measurements by more, nearly always falling short, and sometimes had the wrong sign.", "Doping only moves the Fermi level in the static crystal's bands, which is crude at 10²¹ per cm³. Phonon drag and polarons are left out, and whether the crystal can be so doped or so heated isn't calculated.", "The remaining notes are on the crystal's structure and ground state.", "The gap in r²SCAN is typically 20 to 30% too narrow, by our tests."], "caution": "Some of these results are doubtful; see the notes after them.", "values": {"net_doping_per_cm3": [1e+18, 1e+19, 1e+20, 1e+21], "seebeck_coefficient_microvolt_per_K": {"300 K": [638, 440, 246, 88], "600 K": [726, 527, 330, 147], "900 K": [772, 573, 376, 184]}, "seebeck_coefficient_with_scattering_by_density_of_states_microvolt_per_K": {"300 K": [594, 397, 204, 51], "600 K": [673, 475, 279, 97], "900 K": [719, 521, 324, 134]}, "seebeck_coefficient_by_axis_microvolt_per_K": {"a": {"300 K": [655, 457, 262, 101], "600 K": [741, 542, 345, 156], "900 K": [780, 582, 383, 188]}, "b": {"300 K": [635, 437, 243, 76], "600 K": [710, 512, 314, 126], "900 K": [757, 558, 361, 170]}, "c": {"300 K": [631, 433, 239, 84], "600 K": [720, 522, 326, 146], "900 K": [770, 572, 375, 185]}}, "conductivity_over_relaxation_time_1e18_per_ohm_m_s": {"300 K": [0.01, 0.1, 1.0, 9.4], "600 K": [0.0093, 0.093, 0.92, 8.5], "900 K": [0.008, 0.08, 0.79, 7.3]}, "conductivity_over_relaxation_time_by_axis_1e18_per_ohm_m_s": {"a": {"300 K": [0.0086, 0.086, 0.88, 9.6], "600 K": [0.009, 0.09, 0.9, 9.0], "900 K": [0.0082, 0.082, 0.82, 7.8]}, "b": {"300 K": [0.005, 0.05, 0.5, 4.4], "600 K": [0.0042, 0.042, 0.42, 3.6], "900 K": [0.0034, 0.034, 0.33, 2.9]}, "c": {"300 K": [0.017, 0.17, 1.7, 14], "600 K": [0.015, 0.15, 1.4, 13], "900 K": [0.012, 0.12, 1.2, 11]}}, "fermi_level_below_the_valence_band_top_eV": {"300 K": [-0.13, -0.07, 0.0, 0.11], "600 K": [-0.31, -0.19, -0.07, 0.08], "900 K": [-0.52, -0.34, -0.16, 0.04]}, "conductivity_mass_in_electron_masses": {"300 K": [2.8, 2.8, 2.8, 3.0], "600 K": [3.0, 3.0, 3.1, 3.3], "900 K": [3.5, 3.5, 3.6, 3.9]}, "seebeck_mass_in_electron_masses": {"300 K": [3.1, 3.1, 3.1, 3.1], "600 K": [3.0, 3.0, 3.0, 3.0], "900 K": [2.9, 2.9, 2.9, 2.8]}, "highest_power_factor_over_relaxation_time_1e10_W_per_m_K2_s": {"300 K": 8.0, "600 K": 18, "900 K": 25}, "doping_at_that_power_factor_per_cm3": {"300 K": 4e+20, "600 K": 8e+20, "900 K": 1e+21}, "seebeck_coefficient_at_that_power_factor_microvolt_per_K": {"300 K": 137, "600 K": 161, "900 K": 184}, "gap_of_these_bands_eV": 8.08}, "structure": {"cell": {"a": 8.796, "b": 8.392, "c": 4.652}, "sites": [["Al", "8d", 0.1306, 0.0829, 0.0966], ["Si", "4c", 0.4402, 0.25, 0.8976], ["O", "4c", 0.0317, 0.25, 0.296], ["O", "4c", 0.2559, 0.25, 0.9578], ["O", "8d", 0.0108, 0.5922, 0.2107], ["F", "8d", 0.2476, 0.5569, 0.9023]], "relaxed_in": "r²SCAN", "starting_structure": "a measured one from the Crystallography Open Database"}, "ground_state": {"method": "r²SCAN", "program": "dft", "energy_above_hull_meV_per_atom": 0, "magnetic_order": "none"}, "notes_on_the_results": {"notes": ["The bands are r²SCAN's, corrected by a fit to HSE06's own levels at 38 k-points. Near the edges the fit misses a point that is left out of it by about 2 meV, on average.", "The bands have a gap of 8.08 eV, against a gap of 6.93 eV in r²SCAN with spin–orbit coupling.", "Within 0.3 eV of their top, the valence bands have maxima at Γ (one valley), at the zone-boundary point k = (0, 0.5, 0) (one valley, 0.09 eV lower) and at the zone-boundary point k = (0.5, 0.5, 0) (one valley, 0.27 eV lower). Here k is in the reciprocal axes of the conventional cell. Valleys with a barrier of under 15 meV between them count as one. Where two bands cross, the interpolation can make the crossing look like a valley.", "The sums count the calculated bands' states within 1.2 eV of the band edges, with BoltzTraP2's limit on the Fermi function's argument (fd._FD_XMAX) set to 60. For the second set, our script finds the mean squared velocity at each energy in bins of 0.005 meV, on up to eight randomly shifted k-meshes.", "BoltzTraP2 interpolated the bands from 274 k-points that symmetry leaves distinct, and misses further points near the edges by about 1 meV. The crystal's lattice planes lie up to 8.8 Å apart, so each k-point near a band edge was put on a line of 12 across the zone, at right angles to those planes. As a check, the sums were repeated with lines of half as many, and with a Fourier series that is smoother from one line to the next, each time with other random shifts. That changes the given tables of Seebeck coefficients and conductivities by 5% or less, with a coefficient's size taken as at least 86 μV/K and at most 500.", "The highest power factor is sought among the dopings of 10¹⁷ to 10²¹ per cm³ that give the coefficient the carriers' own sign, and leave the Fermi level within 0.5 eV of the gap. At 900 K it is still rising at one of those limits."]}, "run_times": {"this_property": ["r²SCAN+SOC single point with band energies, 7 runs (36 atoms, 45 k-points): from 20 s (bands at 8 k-points) to 4.4 min (bands at 58 k-points) on 16 vCPUs, summing to 11 min.", "Gaussian-process model of a hybrid's correction to the bands, 3 runs: 2 s each on 4 vCPUs (AMD EPYC), summing to 6 s.", "HSE06+SOC single point with band energies, 3 runs (36 atoms, 12 k-points, light settings): from 2.0 min to 4.0 min (both of those: bands at 9 k-points) on 32 vCPUs (AMD EPYC), summing to 9.2 min.", "BoltzTraP2, band interpolation and Boltzmann transport, 3 runs (36 atoms, 14 bands): from 31 s (274 irreducible k-points) to 33 s (190 irreducible k-points) on 4 vCPUs (Intel Xeon), summing to 97 s.", "BoltzTraP2, band interpolation and search for valleys (36 atoms, 14 bands, 107 irreducible k-points): 2 s on 4 vCPUs (Intel Xeon).", "Together these used 8.1 vCPU-hours."]}}